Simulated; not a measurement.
{"formula": "TlZrS2Cl", "space_group": "P2_1/m", "property": "relaxed structure and formation energy", "method": {"name": "r²SCAN+rVV10", "program": "our DFT code"}, "notes": ["A learned potential took the relaxation's first steps, and DFT finished it. No distortion of lower symmetry was looked for, except any that an order of spins or orbitals brings, so the crystal may be unstable against one.", "The values with spin–orbit coupling rest on a further run, with no atom moved. All the others leave it out. In our tests on six compounds, our DFT code and VASP differed by 0.01 eV per atom on average in the coupling's effect on the formation energy.", "The hull is built from a list of measured and predicted phases of these elements, in the same method. Most of those were relaxed by a learned potential and then loosely by DFT, which in a few left the potential's cell as it was.", "In our tests the cohesive energies of 22 transition metals missed by 0.4 eV per atom on average, and a compound carries its elements' errors in proportion.", "Without spin–orbit coupling, which lowers free atoms of Tl, Pb, Bi and Po, the cohesive energy is too high.", "A label such as S1 counts that element's sites, in the structure's order.", "Our list of phases has no other structure of this formula, so none was compared.", "The gap in r²SCAN+rVV10 is typically 20 to 30% too narrow, by our tests."], "structure": {"cell": {"a": 8.353, "b": 3.716, "c": 8.803, "beta": 107.76}, "sites": [["Tl", "2e", 0.1986, 0.25, 0.2618], ["Zr", "2e", 0.6845, 0.25, 0.1467], ["S", "2e", 0.1239, 0.25, 0.8834], ["S", "2e", 0.5324, 0.25, 0.8421], ["Cl", "2e", 0.7876, 0.25, 0.4401]], "relaxed_in": "r²SCAN+rVV10", "before_relaxation": {"source": "a calculated one from the Alexandria database", "space_group": "P2_1/m", "cell": {"a": 8.568, "b": 3.755, "c": 8.887, "beta": 104.98}, "sites": [["Tl", "2e", 0.1831, 0.25, 0.2495], ["Zr", "2e", 0.6704, 0.25, 0.1491], ["S", "2e", 0.1382, 0.25, 0.8744], ["S", "2e", 0.546, 0.25, 0.8489], ["Cl", "2e", 0.741, 0.25, 0.4379]]}}, "values": {"formation_energy_eV_per_atom": -1.559, "energy_above_hull_meV_per_atom": 5, "cohesive_energy_eV_per_atom": 4.72, "band_gap_eV": 1.41, "gap_is_direct": true, "least_direct_gap_eV": 1.41, "density_g_per_cm3": 5.04, "volume_Å3_per_atom": 26.02, "magnetic_order": "none", "formation_energy_with_spin_orbit_eV_per_atom": -1.525, "band_gap_with_spin_orbit_eV": 1.4, "least_direct_gap_with_spin_orbit_eV": 1.4, "dimensions_of_bonding": 3, "is_polar": false, "nearest_neighbours_Å": {"Zr–Cl": 2.46, "Zr–S": 2.52, "Tl–Cl": 3.19}, "neighbours": {"Tl": "2 Cl at 3.19 Å, 5 S (3 at 3.20 and 2 at 3.25 Å) and 2 Tl at 3.72 Å", "Zr": "1 Cl at 2.46 Å and 5 S (2 at 2.52, 1 at 2.59 and 2 at 2.62 Å) [ZrClS₅ octahedron, angles 85 to 95°]", "S1": "2 Zr at 2.52 Å (95° apart) and 3 Tl at 3.20 Å", "S2": "3 Zr (1 at 2.59 and 2 at 2.62 Å) and 2 Tl at 3.25 Å", "Cl": "1 Zr at 2.46 Å and 2 Tl at 3.19 Å"}, "shortest_distances_of_other_pairs_Å": {"Zr–Zr": 3.72}, "lowest_mixture_of_other_formulas": [{"formula": "ZrS2", "space_group": "P-3m1", "share_of_atoms": 0.6, "formation_energy_eV_per_atom": -1.796, "structure_is_from": "the Materials Project"}, {"formula": "TlCl", "space_group": "Pm-3m", "share_of_atoms": 0.4, "formation_energy_eV_per_atom": -1.214, "structure_is_from": "the Materials Project"}], "energy_above_that_mixture_meV_per_atom": 5}, "notes_on_the_results": {"notes": ["Through its 5 S and 2 Cl, Tl shares faces with 2 Tl, edges with 2 Tl and 4 Zr, and corners with 6 Zr. Through its 5 S and 1 Cl, Zr shares edges with 4 Tl and 4 Zr, and corners with 6 Tl.", "The formation energy is relative to hcp Tl, ω-Zr (lower in r²SCAN+rVV10 than its usual form), orthorhombic S₈ and Cl₂ molecules.", "No moments survive from a start with parallel spins.", "The band gap is direct, at the zone-boundary point k = (0.5, 0, −0.5). Here k is in the reciprocal axes of the conventional cell."], "on_the_method": {"known_error": "On compounds with a large volume per atom in our tests, it missed measured formation enthalpies by 0.06 eV per atom and volumes by 1.7% on average. Its competing phases and elements may have used any of our builds. Put on one zero, their energies agreed within 0.13 meV per atom in nine of ten, but about one magnetic run in fifty ended in another state."}}, "run_times": {"relaxation_and_ground_state": ["The learned potential PET-MAD, first guess at the structure, which DFT may not use (10 atoms): 11 s on 4 vCPUs (AMD EPYC).", "Our DFT code, r²SCAN+rVV10 single point, 2 runs (10 atoms): 7 s (24 k-points) and 10 s (36 k-points, spin-polarised) on 4 vCPUs (Intel Xeon).", "Our DFT code, r²SCAN+rVV10 relaxation, 2 runs (10 atoms): 10 s (150 k-points, 3 steps) and 18 s (36 k-points, 11 steps) on 16 vCPUs (Intel Xeon).", "Our DFT code, r²SCAN+rVV10 single point with band energies (10 atoms, 36 k-points, bands at 66 k-points): 6 s on 16 vCPUs (Intel Xeon).", "Our DFT code, r²SCAN+rVV10 single point with band energies (10 atoms, 36 k-points, bands at 11 k-points): 9 s on 4 vCPUs (Intel Xeon).", "Our DFT code, r²SCAN+rVV10+SOC single point with band energies (10 atoms, 24 k-points, bands at 12 k-points): 23 s on 16 vCPUs (Intel Xeon).", "Together these used 18 vCPU-minutes."]}}